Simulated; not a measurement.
{"formula": "MnFe3", "space_group": "P6_3/mmc", "property": "electric field gradients and quadrupole couplings", "method": {"name": "r²SCAN", "program": "dft", "known_error": "In our tests on 74 crystals, none a known magnet or with a U, 83 quadrupole couplings lay typically 10% from the measured ones, but small ones can be far off, and in four salts with nearly degenerate d orbitals Fe's Mössbauer splittings were mostly 1.6 to 3 times too large."}, "notes": ["The gradients are for atoms at rest. Vzz is the tensor's principal value of largest size. A coupling is the size of eQVzz/h, for the isotope's tabulated quadrupole moment Q (Stone, IAEA, INDC(NDS)-0833, 2021).", "The gradients are those of the magnetic state, whose order, uneven filling of the orbitals or slight distortion can give a site a gradient or an asymmetry that the structure's symmetry forbids. Where it makes a site's atoms differ, the largest is given. An NQR line leaves out the hyperfine field of that order, which would split it.", "The remaining notes are on the crystal's structure and ground state.", "r²SCAN puts the magnetic metals Cr, Fe and Co too low in energy beside many of their compounds, so one that has been made can seem unstable, most of all where that element is among its competing phases.", "r²SCAN can give a metal moments that are too large, or that the real one lacks, and can choose the wrong order."], "caution": "Some of these results are doubtful; see the notes after them.", "values": {"sites": {"Mn": {"Vzz_1e21_V_per_m2": -0.66, "asymmetry": 0.0, "Vzz_axis": "along c", "isotope": "55Mn", "quadrupole_coupling_size_MHz": 5.24, "highest_NQR_line_MHz": 1.57}, "Fe": {"Vzz_1e21_V_per_m2": -2.4, "asymmetry": 0.67}}}, "structure": {"cell": {"a": 5.168, "c": 4.175}, "sites": [["Mn", "2c", "1/3", "2/3", 0.25], ["Fe", "6h", 0.8414, 0.6828, 0.25]], "relaxed_in": "r²SCAN", "starting_structure": "a calculated one from the Open Quantum Materials Database"}, "ground_state": {"method": "r²SCAN", "program": "dft", "energy_above_hull_meV_per_atom": 164, "magnetic_order": "ferrimagnetic"}, "notes_on_the_results": {"notes": ["By Löwdin's projections, Mn's d orbitals hold 5.52 electrons, and dxy + dx²−y² − (dxz + dyz)/2 − dz² is −0.03, with z along the axis of Vzz. These counts move charge from anions to cations, so they compare only between sites with like neighbours, and to about 0.03 electron. A positive imbalance makes Vzz more positive, but uneven p orbitals, which aren't counted, often outweigh it.", "At Fe, a coarser mesh of k-points may change the gradient by up to a quarter, or by 0.04 × 10²¹ V/m² where it is small.", "The remaining notes are on the crystal's structure and ground state.", "Another structure of this formula, one from the Materials Project in space group P4/mmm, lies 85 meV per atom below the crystal."]}, "run_times": {"this_property": ["r²SCAN single point with electric field gradients, 2 runs (8 atoms, spin-polarised): 29 s (2,160 k-points) and 52 s (5,120 k-points) on 16 vCPUs (AMD EPYC).", "r²SCAN single point (8 atoms, 1,200 k-points, spin-polarised): 51 s on 4 vCPUs (AMD EPYC).", "Together these used 25 vCPU-minutes."]}}